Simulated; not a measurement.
{"formula": "RbMgBr3", "space_group": "P6_3/mmc", "property": "spin–orbit splittings at the band edges", "method": {"name": "r²SCAN with spin–orbit coupling", "program": "dft", "known_error": "In our tests on 11 semiconductors with no atom heavier than tellurium, r²SCAN's split-off energies were typically 5% under the measured ones (in Carrier and Wei, arXiv:cond-mat/0403409), while its gaps are usually too narrow, and its spin splittings have had only one test against measurement (Sakano et al., arXiv:1205.3005)."}, "notes": ["The bands, and so the gap, were made self-consistent with spin–orbit coupling, with no atom moved.", "The crystal has an inversion, which with time reversal keeps every level twofold, so no band's spins are split.", "The remaining notes are on the crystal's structure and ground state.", "The gap of a halide in r²SCAN+rVV10 is typically 25 to 35% too narrow, by our tests."], "structure": {"cell": {"a": 7.399, "c": 6.412}, "sites": [["Rb", "2c", "1/3", "2/3", 0.25], ["Mg", "2a", 0, 0, 0], ["Br", "6h", 0.835, 0.67, 0.25]], "relaxed_in": "r²SCAN+rVV10", "starting_structure": "a calculated one, made by putting other elements into a structure from the Materials Project or the Crystallography Open Database and relaxing it with the learned potential PET-OMat"}, "values": {"r²SCAN_gap_without_the_coupling_eV": 4.81, "r²SCAN_gap_with_the_coupling_eV": 4.78, "valence_top_at": "Γ", "conduction_bottom_at": "Γ", "valence_spin_splitting_meV": 0, "valence_spin_splitting_coefficient_α_eV_Å": 0, "conduction_spin_splitting_meV": 0, "conduction_spin_splitting_coefficient_α_eV_Å": 0}, "ground_state": {"method": "r²SCAN+rVV10", "program": "dft", "energy_above_hull_meV_per_atom": 0, "magnetic_order": "none"}, "notes_on_the_results": {"notes": ["Without the coupling, neither edge is a threefold level that lies clear of the other bands, so no split-off energy is given."]}, "run_times": {"this_property": ["r²SCAN single point, 2 runs (10 atoms): 8 s (150 k-points) and 9 s (36 k-points) on 4 vCPUs (Intel Xeon).", "r²SCAN single point with band energies, 2 runs (10 atoms, 36 k-points): 10 s (bands at 3 k-points) and 11 s (bands at 40 k-points) on 4 vCPUs (Intel Xeon).", "r²SCAN+SOC single point with band energies (10 atoms, 36 k-points, with a search for the band edges over many further k-points): 14 s on 16 vCPUs (Intel Xeon).", "Together these used 6.3 vCPU-minutes."]}}